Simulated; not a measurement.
{"formula": "Y3Pt2Sn4", "space_group": "C2/m", "property": "optical response and colour of a metal", "method": {"name": "r²SCAN", "program": "dft", "known_error": "In our tests on 21 metals, its reflectance near 633 nm missed the measured one by 4 percentage points in the median, but by 19 to 28 in copper, TiN and AuAl₂, and in an earlier test by 38 in VN."}, "notes": ["The spectrum is that of independent particles, without local fields or spin–orbit coupling. The free electrons' damping isn't calculated, but taken as 0.1 eV. The transitions between bands are smeared by 0.1 eV, and their lifetimes, which would smooth peaks and dips, are left out.", "A reflectance is a flat surface's at normal incidence, and the colour is that of its mirror reflection in daylight. They and ε are means over polarisations. The film is free-standing and has that mean ε, and the sunlight is AM1.5G. The sphere is far smaller than the wavelength, and a value for a range is a mean over photon energy.", "The lowest plasmon is taken as the first energy at which ε₁ rises through zero with an ε₂ under 2, or under 5 if that zero is sharp. The strongest peak of energy loss can lie far higher. Over 8 eV ε₁ often grazes zero, so the plasmon can be many eV wide, and another zero could have counted. Its energy hasn't been tested against measurement."], "caution": "The crystal's structure or ground state is in some doubt; see the notes after the results.", "values": {"unscreened_plasma_energy_of_free_electrons_eV": 2.77, "least_unscreened_plasma_energy_over_polarisations_eV": 2.42, "polarisation_of_plasmon_and_onset": "in the direction in which the crystal conducts best", "lowest_plasmon_eV": 13.58, "interband_onset_eV": null, "reflectance_percent": {"450 nm": 45, "550 nm": 45, "633 nm": 47, "650 nm": 47}, "permittivity_at_633_nm": {"ε1": 1.3, "ε2": 16}, "interband_ε2": {"0.5 eV": 76, "0.75 eV": 54, "1 eV": 28, "1.25 eV": 20, "1.5 eV": 20, "2 eV": 15, "3 eV": 13, "5 eV": 8.3}, "colour_CIELAB": {"L*": 73, "a*": 2, "b*": 1, "C*": 2}, "sunlight_absorbed_by_an_opaque_piece_percent": 46, "daylight_through_a_10_nm_film_percent": 30, "width_of_hyperbolic_range_eV": 0.0, "absorption_of_a_small_sphere_in_water_um2_per_um3": {"400 to 700 nm": 16, "700 to 1350 nm": 7.1}, "mean_interband_ε2_from_800_to_2500_nm": 36}, "structure": {"cell": {"a": 11.276, "b": 4.589, "c": 8.905, "beta": 106.8}, "sites": [["Y", "2a", 0, 0, 0], ["Y", "4i", 0.3228, 0, 0.3559], ["Pt", "4i", 0.3789, 0, 0.6987], ["Sn", "4i", 0.0324, 0, 0.3595], ["Sn", "4i", 0.2942, 0, 0.9419]], "relaxed_in": "r²SCAN", "starting_structure": "a guess, made by putting other elements into a known structure and scaling its cell"}, "ground_state": {"method": "r²SCAN", "program": "dft", "energy_above_hull_meV_per_atom": 153, "magnetic_order": "none"}, "notes_on_the_results": {"notes": ["The free electrons' plasma energy is 2.77 eV (3.2 nearly perpendicular to the bc plane, 2.6 along b and 2.4 at 9° from c). The plasmon is given for light polarised in the direction in which the crystal conducts best. That polarisation's ε₁ first rises through zero at 1.72 eV, but with an ε₂ of 11 that is too damped to count as a plasmon. The lowest zero that is sharp, or has little loss, is the plasmon at 13.58 eV.", "For light polarised in the direction in which the crystal conducts best, the ε₂ of the transitions between bands is already over 1 at 0.3 eV, the lowest energy that is looked at, so no onset is given. A clear window, in which it stays under 1 just above the plasmon, is looked for only where the plasmon lies under 5 eV.", "At 633 nm, by axis, ε is −1.3 + 19i perpendicular to the ab plane, 1.8 + 14i along b and 3.4 + 13i along a. Depending on the polarisation, the reflectance runs from 40 to 55%, a contrast of 15 points.", "The absorption of a small sphere of it in water has no strong, clear peak between 0.5 and 5 eV, but rises to 57 μm² per μm³ by 5 eV. The sphere's plasmon needs ε₁ near −3.5 and a small ε₂.", "From 3.62 eV to 5.49 eV, ε₁ is negative for one polarisation and positive for another, and that is the widest of several such stretches. But to count as hyperbolic it has to be larger in size than ε₂ in both, and no such range is 0.05 eV wide. Within that stretch it comes nearest at 4.36 eV, where ε is −3.2 + 11i along b and 1.5 + 7.4i at 39° from a.", "The remaining notes are on the crystal's structure and ground state.", "Started from a learned potential's guess instead, DFT relaxes the crystal into another form, with space group C2/m and 23.73 Å³ per atom, which is 38 meV per atom lower, and which the energy above the hull doesn't count."]}, "run_times": {"this_property": ["r²SCAN single point with independent-particle optics (9 atoms, 288 k-points, 144-point k-mesh for the optics, 150 bands, k·p interpolation between the k-points): 1.7 min on 4 vCPUs (AMD EPYC)."]}}